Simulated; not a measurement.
{"formula": "Ba3Sc2O5S", "space_group": "P4/mmm", "property": "surface energy and band edges", "of": {"face": "(0 0 1)", "termination": "half a plane of S, with Ba at 1.74 Å beneath it as cut"}, "method": {"name": "r²SCAN on a slab, with HSE06 for the band edges that are marked so", "program": "dft", "known_error": "In our tests on ten faces, ionisation energies were on average 0.4 eV off in HSE06 and 0.8 in r²SCAN, and up to 1.1 and 1.7 too low (MgO), and seven faces' affinities 0.3 and 0.4 eV off on average, and up to 0.9 and 1.2; the surface energy is untested."}, "notes": ["The band edges are the crystal's own, and leave out the face's states in the gap.", "The cut leaves half of one plane on each side, and a face that ends in a whole plane can have very different values.", "The cut breaks 23.3 Ba–S (3.41 Å) bonds per nm², for the two new faces together.", "The slab is bare and stoichiometric. A learned potential (PET-OMat) chose its cut and starting positions, from which r²SCAN relaxed it, with its middle held. A reconstruction may have been missed.", "The remaining notes are on the crystal's structure and ground state.", "The gap in r²SCAN is typically 20 to 30% too narrow, by our tests."], "structure": {"cell": {"a": 4.145, "c": 11.433}, "sites": [["Ba", "1a", 0, 0, 0], ["Ba", "2g", 0, 0, 0.3479], ["Sc", "2h", 0.5, 0.5, 0.1733], ["O", "1c", 0.5, 0.5, 0], ["O", "4i", 0, 0.5, 0.1979], ["S", "1d", 0.5, 0.5, 0.5]], "relaxed_in": "r²SCAN", "starting_structure": "a calculated one, made by putting other elements into a structure from the Materials Project or the Crystallography Open Database and relaxing it with the learned potential PET-OMat", "slab": {"atoms": 44, "thickness_A": 22.9, "surface_cell": {"a": 5.86, "b": 5.86, "gamma": 90.0}}}, "values": {"surface_energy_J_per_m2": 0.58, "ionisation_energy_eV": 5.1, "electron_affinity_eV": 1.92, "ionisation_energy_hse06_eV": 5.5, "electron_affinity_hse06_eV": 1.68, "gap_at_face_eV": 2.05, "empty_surface_states_below_conduction_bottom_eV": 1.13, "tensile_surface_stress_averaged_over_directions_N_per_m": -1.1, "outer_atoms_move_out_from_slab_middle_A": {"S": -0.71}}, "ground_state": {"method": "r²SCAN", "program": "dft", "energy_above_hull_meV_per_atom": 0, "magnetic_order": "none"}, "run_times": {"this_property": ["The learned potential PET-OMat, first guess at the structure, which DFT may not use (11 atoms): 7 s on 4 vCPUs (AMD EPYC).", "The learned potential PET-OMat, screening and relaxations of candidate slabs, 3 runs (at most 128 atoms): from 88 s (1 face) to 5.0 min (12 faces) on 16 vCPUs (AMD EPYC), summing to 9.0 min.", "r²SCAN relaxation in a fixed cell (22 atoms, 9 k-points, cell with vacuum, 6 steps): 18 s on 4 vCPUs (Intel Xeon).", "r²SCAN relaxation in a fixed cell, 5 runs (cell with vacuum): from 17 s (44 atoms, 9 k-points, 6 steps) to 3.3 min (176 atoms, 4 k-points, 7 steps) on 16 vCPUs (AMD EPYC), summing to 7.0 min.", "r²SCAN single point, 6 runs: from 10 s (22 atoms, 48 k-points) to 46 s (44 atoms, 16 k-points, cell with vacuum) on 4 vCPUs, summing to 2.1 min.", "r²SCAN single point, 6 runs: from 13 s (22 atoms, 44 k-points) to 2.1 min (176 atoms, 4 k-points, cell with vacuum) on 16 vCPUs (AMD EPYC), summing to 4.7 min.", "r²SCAN single point with band energies, 3 runs (cell with vacuum): from 32 s (44 atoms, 16 k-points, bands at 17 k-points) to 5.2 min (176 atoms, 4 k-points, bands at 14 k-points) on 16 vCPUs (AMD EPYC), summing to 7.0 min.", "r²SCAN single point with band energies (11 atoms, 36 k-points, bands at 1 k-point): 5 s on 4 vCPUs (Intel Xeon).", "HSE06 single point with band energies (11 atoms, 36 k-points, bands at 1 k-point): 12 s on 16 vCPUs (AMD EPYC).", "HSE06 single point, 3 runs (cell with vacuum): from 21 s (22 atoms, 9 k-points) to 3.4 min (110 atoms, 2 k-points) on 16 vCPUs (AMD EPYC), summing to 4.5 min.", "Together these used 8.8 vCPU-hours.", "These runs were for 3 cuts of its faces together."]}}